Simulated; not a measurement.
{"formula": "Sr3AlSb3", "space_group": "Cmce", "property": "spin–orbit splittings at the band edges", "method": {"name": "r²SCAN with spin–orbit coupling", "program": "dft", "known_error": "In our tests on 11 semiconductors with no atom heavier than tellurium, r²SCAN's split-off energies were typically 5% under the measured ones (in Carrier and Wei, arXiv:cond-mat/0403409), while its gaps are usually too narrow, and its spin splittings have had only one test against measurement (Sakano et al., arXiv:1205.3005)."}, "notes": ["The bands, and so the gap, were made self-consistent with spin–orbit coupling, with no atom moved.", "The crystal has an inversion, which with time reversal keeps every level twofold, so no band's spins are split.", "The remaining notes are on the crystal's structure and ground state.", "Without spin–orbit coupling, a narrow gap in r²SCAN+rVV10 of a compound of Sb, Te, Hg or Tl can be too wide as well as too narrow.", "With spin–orbit coupling a gap in r²SCAN+rVV10 is usually too narrow, so it needn't be nearer the real one than the gap without."], "caution": "Some of these results are doubtful; see the notes after them.", "structure": {"cell": {"a": 20.421, "b": 6.906, "c": 13.524}, "sites": [["Sr", "8f", 0, 0.1888, 0.1466], ["Sr", "16g", 0.1758, 0.1968, 0.8703], ["Al", "8d", 0.4138, 0, 0], ["Sb", "8f", 0, 0.2125, 0.3929], ["Sb", "16g", 0.1605, 0.2115, 0.6223]], "relaxed_in": "r²SCAN+rVV10", "starting_structure": "a calculated one from the Materials Project"}, "values": {"r²SCAN_gap_without_the_coupling_eV": 0.83, "r²SCAN_gap_with_the_coupling_eV": 0.66, "valence_top_at": "Γ", "conduction_bottom_at": "Γ", "valence_spin_splitting_meV": 0, "valence_spin_splitting_coefficient_α_eV_Å": 0, "conduction_spin_splitting_meV": 0, "conduction_spin_splitting_coefficient_α_eV_Å": 0}, "measured": ["Measured: band gap 0.7 eV."], "ground_state": {"method": "r²SCAN+rVV10", "program": "dft", "energy_above_hull_meV_per_atom": 0, "magnetic_order": "none"}, "notes_on_the_results": {"notes": ["Without the coupling, the valence edge at Γ has three levels within 67 meV. With it, the second pair of levels there lies 32 meV lower than the first, and the third 347 meV lower. The closest fit to one threefold level has a split-off energy of 327 meV. That doesn't count as a value, since without the coupling another level lies only 224 meV beyond them, and may be among those pairs.", "Without the coupling, the conduction edge isn't a threefold level that lies clear of the other bands, so it gets no split-off energy.", "The remaining notes are on the crystal's structure and ground state.", "The ground state's band edges weren't searched for again with spin–orbit coupling, so its gap with that may be too wide."]}, "run_times": {"this_property": ["r²SCAN single point (28 atoms, 12 k-points): 20 s on 4 vCPUs (Intel Xeon).", "r²SCAN single point (28 atoms, 48 k-points): 72 s on 16 vCPUs (Intel Xeon).", "r²SCAN single point with band energies, 2 runs (28 atoms, 45 k-points): 20 s (bands at 4 k-points) and 64 s (bands at 49 k-points) on 16 vCPUs (Intel Xeon).", "r²SCAN+SOC single point with band energies (28 atoms, 16 k-points, with a search for the band edges): 27 min on 16 vCPUs (AMD EPYC).", "Together these used 7.9 vCPU-hours."]}}